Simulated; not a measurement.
{"formula": "CsHoCdTe3", "space_group": "Cmcm", "property": "point defect", "of": {"defect": "Zr on Ho's site"}, "method": {"name": "r²SCAN+rVV10 supercell at one k-point, searched from several starting structures in PBEsol, corrected for its size, and set against HSE06's band edges", "program": "VASP 6.6.1, with our DFT code for the band edges and the permittivity, and pydefect 0.10.1 for the correction"}, "notes": ["Charges from +1 to −1 were calculated, in a supercell of 48 atoms whose images lie 10.7 Å apart. There, at one mean-value k-point, away from Γ, VASP relaxed eleven defect structures with PBEsol, and then, with r²SCAN+rVV10, the best at each charge that the defect held. A relaxation stops, often at its first step in the second functional, once it is predicted to gain under 4 meV more in the first or 8 meV in the second, and that gain is counted. One that runs out of steps may have up to 50 meV left. The size correction (after Kumagai and Oba) uses a static permittivity of 7.3 to 14.3 by axis.", "Where Zr has a partly filled d or f shell, its levels are less sure, since r²SCAN misplaces such a shell.", "Each charge's spin was chosen at a k-point that splits degenerate levels, and in PBEsol unless another came close there, so a higher one may be the true one. Only the nearest neighbours are listed, so longer bonds may be left out.", "The remaining notes are on the crystal's structure and ground state.", "Ho is calculated as trivalent, with its 4f electrons held in the core, so their moment and levels are left out. Its PAW file is pslibrary's, regenerated with an added f projector that was set by agreement with VASP.", "The gap in r²SCAN+rVV10 is typically 20 to 30% too narrow, by our tests.", "With spin–orbit coupling a gap in r²SCAN+rVV10 is usually too narrow, so it needn't be nearer the real one than the gap without.", "The ground state's values with spin–orbit coupling are our DFT code's without it, plus the changes that VASP finds in r²SCAN, since our DFT code can't add it with our PAW files that hold 4f electrons in the core."], "caution": "The crystal's structure or ground state is in some doubt; see the notes after the results.", "values": {"host_band_gap_eV": 2.19, "stable_charges": [1, 0, -1], "transition_levels": [{"charges": "+1/0", "above_valence_band_eV": 1.15, "below_conduction_band_eV": 1.04}, {"charges": "0/-1", "above_valence_band_eV": 1.91, "below_conduction_band_eV": 0.28}], "formation_energy_with_fermi_level_at_valence_band_top_eV": {"+1": -0.58, "0": 0.57, "-1": 2.49}, "formation_energy_with_fermi_level_in_mid_gap_eV": 0.52, "growth_for_these_energies": {"favours_the_defect": "most", "chemical_potentials_from_elements_at_0_K_eV": {"Zr": -1.09, "Ho": -2.74}, "in_equilibrium_with": ["solid CsHoTe₂ (structure by analogy)", "solid Cs₂Cd₃Te₄ from the Materials Project", "solid CsZr₅Te₈ from Alexandria"]}, "unpaired_electrons_outside_4f_shells": {"+1": 0, "0": 1, "-1": 2}, "capture_of_a_carrier": {"charge_before": 0, "captures": "hole", "zero_phonon_line_eV": 1.15, "relaxation_energy_eV": 0.29, "mean_phonon_energy_meV": 15, "huang_rhys_factor": 19.8, "classical_barrier_to_nonradiative_capture_eV": 0.63, "emission_peak_if_radiative_eV": 0.86, "emission_width_at_300_K_eV": 0.29}}, "structure": {"cell": {"a": 4.476, "b": 16.729, "c": 11.731}, "sites": [["Cs", "4c", 0, 0.2512, 0.25], ["Ho", "4a", 0, 0, 0], ["Cd", "4c", 0, 0.5414, 0.25], ["Te", "4c", 0, 0.936, 0.25], ["Te", "8f", 0, 0.3758, 0.5442]], "relaxed_in": "r²SCAN+rVV10", "starting_structure": "a measured one from the Crystallography Open Database"}, "ground_state": {"method": "r²SCAN+rVV10", "program": "our DFT code", "energy_above_hull_meV_per_atom": 0, "magnetic_order_without_4f_moments": "none"}, "notes_on_the_results": {"notes": ["Aligned by the mean electrostatic potential, HSE06's valence-band top lies 0.21 eV below r²SCAN+rVV10's, and its conduction-band bottom 0.15 eV above r²SCAN+rVV10's, whose gap is 1.83 eV with the supercell's settings. These values leave out spin–orbit coupling, which narrows the ground state's gap by 0.25 eV. The 4f electrons of Ho are held in the core, so any band edge, level or trapping that they would bring is left out. Unless it is said below, a deep level stays put while those edges move, so its depth changes by that edge's shift.", "At a charge of +1, it has 6 Te at 2.96 to 3.03 Å and 4 Cd at 3.75 to 3.77 Å, where Ho had 6 Te at 3.11 Å and 4 Cd at 3.75 Å. At a charge of 0, with one unpaired electron and 89% of the atoms' spin on one Zr, it has 6 Te at 3.05 Å and 4 Cd at 3.74 Å, where Ho had 6 Te at 3.11 Å and 4 Cd at 3.75 Å. At a charge of −1, with two unpaired electrons and 80% of the atoms' spin on one Zr, it has 6 Te at 3.08 to 3.11 Å and 4 Cd at 3.72 Å, where Ho had 6 Te at 3.11 Å and 4 Cd at 3.75 Å.", "At a charge of 0 the defect can capture a hole from the valence-band top, which frees 1.15 eV. The atoms then move, by 2.8 amu^½ Å in mass-weighted distance, and give 0.29 eV to phonons, so the emission peaks at 0.86 eV. Of that relaxation, 0.13 eV is the correction for the cell's size, mostly for the ions' polarisation beyond it. The motion and its forces are only those within the cell. By the forces that set off that motion, the phonons' mean energy is 15 meV, and so the Huang–Rhys factor is 20. That makes the band 0.16 eV wide at half its height in the cold, and 0.29 eV at 300 K. The two states' parabolas cross 0.63 eV up, which is the classical barrier to capture without light. Any error in HSE06's gap passes into these energies. Stiff modes rule the phonons' mean energy, so the Huang–Rhys factor is a lower bound. In our tests in GaN, this method's emission peaks were 0.15 to 0.9 eV too low.", "With the Fermi level less than 0.58 eV above the valence-band top its energy is below zero, so it would form until it had pushed the Fermi level back.", "The remaining notes are on the crystal's structure and ground state.", "The ground state's band edges weren't searched for again with spin–orbit coupling, so its gap with that may be too wide."], "on_the_method": {"known_error": "Twenty donors' levels were 0.15 eV from measured ones on average, but the seven deeper than 0.1 eV were 0.4 off and the worst 1.4; formation energies were 0.5 eV off for Schottky and Frenkel pairs, nearly all in halides, and a like calculation of neutral oxygen vacancies was 0.8 eV off."}}, "run_times": {"this_property": ["Our DFT code, r²SCAN single point, 2 runs (12 atoms): 14 s (24 k-points) and 29 s (120 k-points) on 4 vCPUs (Intel Xeon).", "Our DFT code, r²SCAN single point with band energies (12 atoms, 24 k-points, bands at 48 k-points): 6 s on 16 vCPUs (AMD EPYC).", "Our DFT code, r²SCAN single point with band energies, 2 runs (12 atoms): 20 s (24 k-points, bands at 8 k-points) and 31 s (81 k-points, bands at 4 k-points) on 4 vCPUs (Intel Xeon).", "Our DFT code, HSE06 single point with band energies (12 atoms, 24 k-points, bands at 1 k-point): 2.5 min on 16 vCPUs (AMD EPYC).", "Our DFT code, r²SCAN DFPT Γ-point phonons, permittivity and Born charges with their ground state (12 atoms, 48 k-points, 256-point k-mesh for the field's response in a reduced basis): 9.7 min on 16 vCPUs (AMD EPYC).", "pydefect, finite-size charge corrections, 13 runs: 2 to 3 s each on 4 vCPUs (AMD EPYC), summing to 27 s.", "Its runs, timed or not, include those on the perfect crystal, and any on an element, but not those behind its hull of competing phases."]}}